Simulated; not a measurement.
{"series": "CCHC* → CHC* + C* on Ru(0001)", "what_changes": "the layer that covers the face", "about": "These values are gathered from the members' own records, and the series may have further members that aren't given here. A pair of members is compared in the methods that have both. The methods disagree on it if two put it in opposite orders, each by more than any stated margin, and it's otherwise too close to tell if one is within that margin. Signs are counted likewise. A percentage is null where the mean size is within the margin. Agreement between methods doesn't show that they're right.", "quantities": [{"quantity": "the top above the reactants, in eV", "methods_and_checks": ["Plane-wave PAW DFT. rev-vdW-DF2 made the structures and vibrations, from starts that learned potentials proposed, and r²SCAN+rVV10, optB88-vdW and RPBE are single points on those structures. optB88-vdW is close kin to rev-vdW-DF2, so their agreement shows little. RPBE has no dispersion, so it binds large fragments too weakly, to the slab and to each other. A star marks what is adsorbed. Energies are electronic, with no zero-point energy unless they say so. PET-MAD ran with D3 dispersion. A covered cell keeps its whole layer, and no barrier to getting through that is counted. Against 15 barriers of small molecules on Ru, Rh, Ir and NiAl, derived from measurements (three are those of functionals that match molecular beams, one of them RPBE), the mean absolute error was 0.41 eV (46% of the mean size) in rev-vdW-DF2, 0.50 (55%) in r²SCAN+rVV10, 0.35 (39%) in optB88-vdW and 0.16 (18%) in RPBE. On average rev-vdW-DF2 put the 7 from the gas 0.56 eV (77%) too low, the 5 splittings on the surface 0.29 eV (31%) too low and the 3 recombinations 0.28 eV (22%) too high. In rev-vdW-DF2, 29 differences between them of over 0.2 eV (0.87 on average) were 58% off, and 86% had the right sign. So rev-vdW-DF2 missed our pass mark (0.2 eV and 25%, with differences under 50% off and 85% right in sign). RPBE met it. Trends between faces are barely tested. No measured case had a halogen, a precursor or a large ligand, or was on Mo or a silicide. That check is of clean faces. Among spectators only two values were checked, water's binding among O on Ru and CO's barrier to burning among O on Rh (with 0.44 of a layer, against the measured 0.5), and the mean absolute error was 0.18 eV (20% of the mean size) in rev-vdW-DF2, 0.33 (37%) in r²SCAN+rVV10, 0.18 (21%) in optB88-vdW and 0.27 (30%) in RPBE. These are too few for a pass."], "members": [{"member": "none", "rev-vdW-DF2": 0.91, "r²SCAN+rVV10": 0.86, "optB88-vdW": 0.95, "RPBE": 0.96}, {"member": "CN*, 4 in the cell, or 3.9 a nm²", "note": "Its own record lists doubts. ", "rev-vdW-DF2": 1.14, "r²SCAN+rVV10": 1.1, "optB88-vdW": 1.14, "RPBE": 1.22}, {"member": "CO*, 4 in the cell, or 3.9 a nm²", "rev-vdW-DF2": 1.04, "r²SCAN+rVV10": 1.0, "optB88-vdW": 0.98, "RPBE": 0.94}, {"member": "O*, 4 in the cell, or 3.9 a nm²", "note": "Its own record lists doubts.", "rev-vdW-DF2": 1.34, "r²SCAN+rVV10": 1.44, "optB88-vdW": 1.36, "RPBE": 1.34}], "agreement": {"margin": 0.05, "all methods but RPBE": {"on_each_member's_sign": {"agree": 4, "disagree": 0}, "on_each_pair's_order": {"agree": 5, "disagree": 0, "too_close_to_tell": 1}}, "all methods": {"on_each_member's_sign": {"agree": 4, "disagree": 0}, "on_each_pair's_order": {"agree": 5, "disagree": 0, "too_close_to_tell": 1}}, "r²SCAN+rVV10 against rev-vdW-DF2": {"on_each_member's_sign": {"agree": 4, "disagree": 0}, "on_each_pair's_order": {"agree": 6, "disagree": 0}, "mean_difference": -0.0075, "mean_absolute_difference_as_percent_of_the_mean_size": 5.2, "mean_absolute_difference_in_changes_between_members_as_percent_of_their_mean_size": 32.4}, "optB88-vdW against rev-vdW-DF2": {"on_each_member's_sign": {"agree": 4, "disagree": 0}, "on_each_pair's_order": {"agree": 5, "disagree": 0, "too_close_to_tell": 1}, "mean_difference": 0.0, "mean_absolute_difference_as_percent_of_the_mean_size": 2.7, "mean_absolute_difference_in_changes_between_members_as_percent_of_their_mean_size": 23.0}, "RPBE against rev-vdW-DF2": {"on_each_member's_sign": {"agree": 4, "disagree": 0}, "on_each_pair's_order": {"agree": 5, "disagree": 0, "too_close_to_tell": 1}, "mean_difference": 0.0075, "mean_absolute_difference_as_percent_of_the_mean_size": 5.2, "mean_absolute_difference_in_changes_between_members_as_percent_of_their_mean_size": 42.4}}}]}